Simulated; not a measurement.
{"formula": "Sr3Si5", "space_group": "P-62m", "property": "optical response and colour of a metal", "method": {"name": "r²SCAN", "program": "dft", "known_error": "In our tests on 21 metals, its reflectance near 633 nm missed the measured one by 4 percentage points in the median, but by 19 to 28 in copper, TiN and AuAl₂, and in an earlier test by 38 in VN."}, "notes": ["The spectrum is that of independent particles, without local fields or spin–orbit coupling. The free electrons' damping isn't calculated, but taken as 0.1 eV. The transitions between bands are smeared by 0.1 eV, and their lifetimes, which would smooth peaks and dips, are left out.", "A reflectance is a flat surface's at normal incidence, and the colour is that of its mirror reflection in daylight. They and ε are means over polarisations. The film is free-standing and has that mean ε, and the sunlight is AM1.5G. The sphere is far smaller than the wavelength, and a value for a range is a mean over photon energy. The dip is the lowest clear local minimum from 390 to 750 nm, and its place is only rough.", "The lowest plasmon is taken as the first energy at which ε₁ rises through zero with an ε₂ under 2, or under 5 if that zero is sharp. The strongest peak of energy loss can lie far higher. Over 8 eV ε₁ often grazes zero, so the plasmon can be many eV wide, and another zero could have counted. Its energy hasn't been tested against measurement."], "caution": "The crystal's structure or ground state is in some doubt; see the notes after the results.", "structure": {"cell": {"a": 7.193, "c": 4.545}, "sites": [["Sr", "3f", 0.3282, 0, 0], ["Si", "2d", "1/3", "2/3", 0.5], ["Si", "3g", 0.6595, 0, 0.5]], "relaxed_in": "r²SCAN", "starting_structure": "a guess, made by putting other elements into another crystal's structure, and relaxing or resizing it with learned potentials"}, "values": {"unscreened_plasma_energy_of_free_electrons_eV": 2.48, "least_unscreened_plasma_energy_over_polarisations_eV": 2.39, "polarisation_of_plasmon_and_onset": "along c", "lowest_plasmon_eV": 13.53, "interband_onset_eV": null, "reflectance_percent": {"450 nm": 46, "550 nm": 40, "633 nm": 37, "650 nm": 37}, "permittivity_at_633_nm": {"ε1": 11, "ε2": 13}, "dip_in_reflectance": {"wavelength_nm": 660, "reflectance_percent": 37}, "interband_ε2": {"0.5 eV": 7.3, "0.75 eV": 14, "1 eV": 13, "1.25 eV": 10, "1.5 eV": 7.6, "2 eV": 13, "3 eV": 16, "5 eV": 8.4}, "colour_CIELAB": {"L*": 70, "a*": -1, "b*": -6, "C*": 6}, "sunlight_absorbed_by_an_opaque_piece_percent": 58, "daylight_through_a_10_nm_film_percent": 28, "width_of_hyperbolic_range_eV": 0.0, "absorption_of_a_small_sphere_in_water_um2_per_um3": {"400 to 700 nm": 10, "700 to 1350 nm": 6.9}, "mean_interband_ε2_from_800_to_2500_nm": 11}, "ground_state": {"method": "r²SCAN", "program": "dft", "energy_above_hull_meV_per_atom": 12, "magnetic_order": "none"}, "notes_on_the_results": {"notes": ["The free electrons' plasma energy is 2.48 eV (2.4 across c and 2.7 along c). The plasmon is given for light polarised along c, where the crystal conducts best. That polarisation's ε₁ first rises through zero at 0.56 eV, but with an ε₂ of 8.1 that is too damped to count as a plasmon. The lowest zero that is sharp, or has little loss, is the plasmon at 13.53 eV.", "Up to 8 eV, the mean ε₂ of the transitions between bands has local peaks of 14 at 0.9 eV and 18 at 2.6 eV. For light polarised along c, the ε₂ of the transitions between bands is already over 1 at 0.3 eV, the lowest energy that is looked at, so no onset is given. A clear window, in which it stays under 1 just above the plasmon, is looked for only where the plasmon lies under 5 eV.", "At 633 nm, by axis, ε is 14 + 17i across c and 4.5 + 3.4i along c. Depending on the polarisation, it reflects 47% across c and 19% along c, a contrast of 27 points by the unrounded values.", "Between 0.5 and 5 eV, a small sphere of it in water absorbs with its most prominent peak at 1.55 eV, where its cross-section for each volume is 9.2 μm² per μm³ and ε is −0.12 + 5.1i for the polarisation that absorbs most. By 5 eV that cross-section has risen further, to 56. The sphere's plasmon needs ε₁ near −3.5 and a small ε₂.", "From 2.87 eV to 5.56 eV, ε₁ is negative for one polarisation and positive for another, and that is the widest of several such stretches. But to count as hyperbolic it has to be larger in size than ε₂ in both, and no such range is 0.05 eV wide. Within that stretch it comes nearest at 3.40 eV, where ε is −5.4 + 10i across c and 6.5 + 5.1i along c.", "The remaining notes are on the crystal's structure and ground state.", "Learned potentials relaxed some other structures of this formula and put them higher, and DFT didn't calculate them, so one may still be lower."]}, "run_times": {"this_property": ["r²SCAN single point with independent-particle optics (8 atoms, 360 k-points, 98 bands, k·p interpolation between the k-points): 41 s on 4 vCPUs (AMD EPYC)."]}}